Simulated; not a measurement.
{"material": "amorphous Mg₀.₈Si₀.₂O₁.₂ on monolayer MoSe₂", "family": "amorphous insulators on monolayer channels", "design": {"channel": "MoSe2", "host": "Mg", "guest": "Si", "share": 0.2, "nitrogen": 0}, "what": "one periodic stack of amorphous Mg₀.₈Si₀.₂O₁.₂ and monolayer MoSe₂, with two interfaces", "formula": "Mg56Mo12H8O88Se24Si14", "method": "A stack is periodic, with one perfect trigonal prismatic sheet of 12 formula units between the two faces of a film of the insulator. The film was melted and quenched alone by the learned potential PET-MAD, with every mass set to 25 u, and four hydrogens on each face, which extra anions balance (two H₂O in an oxide). Restraints kept it within 21 Å, the anions apart, and each hydrogen on an anion near its face. That potential, with D3's dispersion, laid the sheet on the film and set the stack's height. Then r²SCAN+rVV10 relaxed its atoms for up to about eight steps at Γ, and r²SCAN at one other k-point lined up the sheet and the film's middle by the potentials at their atoms. The insulator's edges are medians over 6 cells of the glass alone, which PET-MAD quenched and r²SCAN relaxed. They are from PBE0 with 1/ε∞ of exact exchange, in one snapshot of PET-MAD's zero-point and 300 K vibrations. The sheet is cut from the 2H crystal, as r²SCAN+rVV10 relaxes that. Its edges are the free sheet's in HSE06, each moved as spin–orbit coupling moves r²SCAN's. The code is our DFT code, but for the crystal, the spin–orbit shifts and the glass's ε∞, which are VASP's.", "check_against_measurements": {"summary": "This method failed its check, against 20 barriers for holes by photoemission on MoS₂ and WS₂ of one or more layers. A change of insulator was 1.31 eV off (root mean square), where 0.5 was allowed and predicting no change gives 1.28. The values were 1.0 eV off, and the worst, one each of TiO₂ and ZnO, 2.5 eV. Three changes of channel on silica were 0.95 eV off, against 0.57. Six conduction edges by internal photoemission were from 0.4 eV too low to 1.4 eV too high. These figures are from before hydrogen was tethered to the anions in the melt. The channel's gap, which the barrier for electrons subtracts, is unchecked, as are the density, the permittivity and the bonds.", "properties": {}}, "caveats": ["The barriers rest on the dipoles of the film's faces, which the potential and the assumed amount of hydrogen set, and the standard errors leave that out. The potential feels no long-range field, and nothing keeps a film unpolarised. So a stack's barriers are for the film's middle, between faces whose own can differ by 2 eV. An insulator that is grown on a sheet may meet it quite differently, and its screening of the sheet's gap isn't included.", "A stack has a gap if r²SCAN gives it over 0.3 eV at its one k-point. The others are averaged in, and the mean is unsound if they are the majority.", "By our own rule, a cell is partly crystallised if its cations' strongest Bragg peak is over half a perfect crystal's. Glassy ones have 0.15 to 0.4 of it, and some lie between.", "The hybrid's gaps of these glasses can miss those of real films by about 2 eV either way. Silica's is 9.9 eV against a measured 8.9 (Afanas'ev and Stesmans, 2000).", "The quick quench leaves defects in some films, such as molecules of water, or silicon with under four anions."], "this_stack": {"electron_barrier_ev": 2.925, "hole_barrier_ev": 1.892, "r2scan_gap_at_one_k_point_ev": 1.708}, "mean_of_all_stacks": {"electron_barrier_ev": 2.784, "hole_barrier_ev": 2.032, "percent_with_a_gap": 100.0}, "partly_crystallised": false, "strongest_bragg_peak_of_the_cations": 0.184, "closest_pair_across_without_hydrogen": {"atoms": "Se–O", "angstrom": 3.07}, "hydrogens_on_no_anion": 0, "oxygens_with_two_or_more_hydrogens": 1, "silicons_with_under_four_anions": 0, "quench_ps": 14.7, "structure_from_learned_potential": {"lattice_angstrom": [[11.46, 0.0, 0.0], [-5.73, 9.924, 0.0], [0.0, 0.0, 27.132]], "sites_fractional": [["Mo", 0.1536, 0.656, 0.052], ["Se", 0.8192, 0.3223, 0.9913], ["Se", 0.8212, 0.3247, 0.1135], ["Mo", 0.3197, 0.9889, 0.0527], ["Se", 0.9868, 0.6556, 0.9911], ["Se", 0.9871, 0.656, 0.113], ["Mo", 0.1526, 0.155, 0.0526], ["Se", 0.8196, 0.8228, 0.9911], ["Se", 0.8205, 0.8225, 0.1133], ["Mo", 0.3169, 0.4857, 0.0517], ["Se", 0.9859, 0.1552, 0.9914], ["Se", 0.986, 0.1561, 0.1133], ["Mo", 0.4867, 0.8258, 0.053], ["Se", 0.1524, 0.4883, 0.9907], ["Se", 0.1529, 0.4888, 0.1128], ["Mo", 0.4857, 0.3223, 0.0526], ["Se", 0.1535, 0.9889, 0.9915], ["Se", 0.1526, 0.9883, 0.1133], ["Mo", 0.655, 0.6557, 0.0525], ["Se", 0.3184, 0.3198, 0.9914], ["Se", 0.3186, 0.322, 0.1135], ["Mo", 0.8196, 0.9892, 0.0524], ["Se", 0.4867, 0.6587, 0.9933], ["Se", 0.484, 0.6528, 0.1115], ["Mo", 0.6538, 0.1575, 0.0531], ["Se", 0.3209, 0.8236, 0.9913], ["Se", 0.3189, 0.8222, 0.1138], ["Mo", 0.8202, 0.4894, 0.0522], ["Se", 0.4867, 0.1555, 0.9923], ["Se", 0.4858, 0.1564, 0.1138], ["Mo", 0.9867, 0.822, 0.0521], ["Se", 0.6523, 0.4881, 0.9914], ["Se", 0.6534, 0.4891, 0.1135], ["Mo", 0.986, 0.3226, 0.0521], ["Se", 0.6531, 0.9912, 0.9919], ["Se", 0.6545, 0.991, 0.1137], ["Si", 0.1354, 0.862, 0.5138], ["O", 0.2633, 0.1679, 0.6303], ["Mg", 0.4588, 0.3215, 0.4212], ["O", 0.9979, 0.145, 0.5592], ["Mg", 0.8548, 0.2141, 0.6704], ["O", 0.9674, 0.8043, 0.7054], ["Mg", 0.113, 0.6721, 0.5877], ["O", 0.7127, 0.0111, 0.2834], ["O", 0.0948, 0.2455, 0.8332], ["Mg", 0.128, 0.6332, 0.7286], ["O", 0.7519, 0.3404, 0.3081], ["Mg", 0.8347, 0.4289, 0.624], ["O", 0.2146, 0.5513, 0.7657], ["Mg", 0.0574, 0.9128, 0.3046], ["Mg", 0.4239, 0.9146, 0.5445], ["O", 0.8449, 0.1419, 0.4561], ["Mg", 0.3046, 0.7253, 0.806], ["O", 0.6155, 0.7247, 0.3222], ["O", 0.7893, 0.661, 0.3799], ["O", 0.9303, 0.1136, 0.3672], ["O", 0.2199, 0.3304, 0.4735], ["Mg", 0.6198, 0.1093, 0.3121], ["Mg", 0.6133, 0.4964, 0.6364], ["O", 0.4079, 0.3596, 0.8014], ["Mg", 0.028, 0.2166, 0.4905], ["O", 0.6909, 0.5911, 0.4743], ["Mg", 0.4682, 0.5328, 0.3282], ["O", 0.036, 0.8714, 0.3793], ["O", 0.6909, 0.0976, 0.3785], ["Mg", 0.0957, 0.9031, 0.7617], ["O", 0.0753, 0.4307, 0.2922], ["O", 0.0173, 0.3871, 0.5034], ["O", 0.8506, 0.4628, 0.478], ["O", 0.492, 0.861, 0.8147], ["Mg", 0.8246, 0.9589, 0.4618], ["O", 0.4393, 0.5799, 0.5305], ["O", 0.7166, 0.8275, 0.7055], ["O", 0.969, 0.5913, 0.3897], ["O", 0.6937, 0.6023, 0.8641], ["Mg", 0.8324, 0.8657, 0.7651], ["O", 0.525, 0.2469, 0.8713], ["Mg", 0.8153, 0.5964, 0.5274], ["Mg", 0.2916, 0.4704, 0.7249], ["O", 0.4409, 0.5071, 0.8986], ["Si", 0.8924, 0.3999, 0.5244], ["O", 0.6441, 0.4527, 0.5687], ["Mg", 0.2318, 0.2062, 0.7916], ["O", 0.8346, 0.606, 0.6475], ["Mg", 0.749, 0.668, 0.3055], ["Mg", 0.0724, 0.0631, 0.3941], ["O", 0.5579, 0.638, 0.6407], ["O", 0.9331, 0.3622, 0.8193], ["Mg", 0.563, 0.7854, 0.5295], ["Mg", 0.4013, 0.6039, 0.5984], ["O", 0.4762, 0.0889, 0.5705], ["O", 0.948, 0.6999, 0.307], ["O", 0.7684, 0.2643, 0.5479], ["O", 0.9361, 0.5179, 0.7419], ["O", 0.1823, 0.6383, 0.6581], ["Si", 0.9456, 0.7095, 0.3668], ["O", 0.231, 0.6784, 0.3278], ["Mg", 0.5714, 0.2633, 0.54], ["O", 0.8719, 0.8778, 0.2891], ["O", 0.6938, 0.0979, 0.8514], ["Mg", 0.2853, 0.0231, 0.6054], ["O", 0.6252, 0.3606, 0.3877], ["Mg", 0.5452, 0.4683, 0.756], ["O", 0.6049, 0.7984, 0.2105], ["O", 0.2216, 0.5771, 0.448], ["O", 0.0964, 0.8123, 0.623], ["O", 0.7143, 0.2701, 0.6611], ["O", 0.2697, 0.0829, 0.7507], ["O", 0.2569, 0.4499, 0.6508], ["Mg", 0.5936, 0.1743, 0.8201], ["Mg", 0.3691, 0.8096, 0.6497], ["Si", 0.0247, 0.1536, 0.7238], ["Mg", 0.3283, 0.2185, 0.6954], ["O", 0.9739, 0.7802, 0.5229], ["Si", 0.6376, 0.9366, 0.8435], ["O", 0.5488, 0.0841, 0.752], ["O", 0.2171, 0.8085, 0.7619], ["O", 0.1859, 0.2706, 0.7285], ["O", 0.8946, 0.8577, 0.6141], ["Si", 0.8472, 0.1778, 0.3982], ["O", 0.1785, 0.8458, 0.4587], ["Mg", 0.2988, 0.7676, 0.456], ["O", 0.2492, 0.4398, 0.3481], ["Mg", 0.2328, 0.9454, 0.4012], ["Mg", 0.7622, 0.5081, 0.4265], ["O", 0.9812, 0.1152, 0.6663], ["O", 0.7413, 0.9541, 0.7968], ["Mg", 0.5891, 0.9348, 0.7493], ["Mg", 0.2915, 0.4646, 0.4191], ["Si", 0.6225, 0.3505, 0.3272], ["Mg", 0.5299, 0.4789, 0.5147], ["O", 0.0244, 0.0463, 0.4644], ["O", 0.4823, 0.8683, 0.484], ["Mg", 0.1262, 0.4366, 0.8229], ["Mg", 0.1189, 0.1957, 0.6152], ["O", 0.7319, 0.0547, 0.6273], ["Mg", 0.5245, 0.785, 0.2772], ["O", 0.7068, 0.3439, 0.7824], ["O", 0.9255, 0.8051, 0.8128], ["O", 0.9906, 0.3868, 0.6408], ["O", 0.6457, 0.8569, 0.8898], ["O", 0.3907, 0.9848, 0.6608], ["O", 0.2464, 0.928, 0.3244], ["Si", 0.1479, 0.4914, 0.6333], ["O", 0.4698, 0.498, 0.4016], ["O", 0.7301, 0.6097, 0.7698], ["Mg", 0.0219, 0.4884, 0.4373], ["Mg", 0.5684, 0.9368, 0.4202], ["Si", 0.2298, 0.5399, 0.3077], ["O", 0.9378, 0.3387, 0.3875], ["Mg", 0.6038, 0.6803, 0.8983], ["Mg", 0.2468, 0.1677, 0.4846], ["Si", 0.3274, 0.8439, 0.3333], ["Mg", 0.315, 0.1329, 0.3299], ["O", 0.2355, 0.5971, 0.8631], ["O", 0.6003, 0.4706, 0.3042], ["O", 0.2851, 0.1381, 0.4051], ["O", 0.141, 0.1182, 0.3183], ["Mg", 0.9361, 0.4526, 0.3299], ["O", 0.1876, 0.0145, 0.5344], ["Mg", 0.8698, 0.1666, 0.8105], ["O", 0.0104, 0.0325, 0.7583], ["Mg", 0.51, 0.4083, 0.8614], ["O", 0.9349, 0.5239, 0.5646], ["Si", 0.8122, 0.6498, 0.8234], ["O", 0.9157, 0.199, 0.7394], ["O", 0.3659, 0.5939, 0.2757], ["Si", 0.8663, 0.4413, 0.7942], ["Mg", 0.758, 0.9198, 0.3415], ["O", 0.4552, 0.7982, 0.5887], ["O", 0.8851, 0.5603, 0.8322], ["Mg", 0.8486, 0.6135, 0.7198], ["O", 0.1957, 0.5431, 0.577], ["Mg", 0.579, 0.0939, 0.63], ["Mg", 0.6414, 0.6672, 0.4158], ["O", 0.4616, 0.9052, 0.3008], ["Si", 0.5612, 0.7095, 0.6936], ["Mg", 0.2321, 0.4908, 0.5116], ["O", 0.2271, 0.807, 0.5419], ["O", 0.4824, 0.7957, 0.6987], ["O", 0.5301, 0.3657, 0.6952], ["Mg", 0.8023, 0.0981, 0.5591], ["O", 0.4861, 0.5879, 0.7323], ["Mg", 0.956, 0.9475, 0.5453], ["O", 0.4533, 0.2892, 0.4919], ["O", 0.6894, 0.8589, 0.4125], ["O", 0.4987, 0.1983, 0.3135], ["O", 0.3717, 0.876, 0.392], ["Mg", 0.0839, 0.2613, 0.3251], ["Si", 0.9535, 0.7785, 0.6453], ["Mg", 0.8084, 0.9436, 0.647], ["Mg", 0.619, 0.2624, 0.7195], ["O", 0.7595, 0.9161, 0.5292], ["Mg", 0.358, 0.9823, 0.7328], ["H", 0.6331, 0.8777, 0.19], ["H", 0.7859, 0.0552, 0.2605], ["H", 0.8465, 0.9049, 0.2594], ["H", 0.556, 0.7233, 0.1878], ["H", 0.0957, 0.2253, 0.8676], ["H", 0.2157, 0.6152, 0.8955], ["H", 0.3602, 0.5091, 0.8905], ["H", 0.5317, 0.217, 0.9037]]}, "structure_after_r2scan": {"lattice_angstrom": [[11.46, 0.0, 0.0], [-5.73, 9.924, 0.0], [0.0, 0.0, 27.132]], "sites_fractional": [["Mo", 0.1334, 0.6724, 0.0542], ["Se", 0.7995, 0.3393, 0.9926], ["Se", 0.8004, 0.3402, 0.1157], ["Mo", 0.2991, 0.0054, 0.0547], ["Se", 0.9667, 0.6721, 0.9927], ["Se", 0.9667, 0.6723, 0.1155], ["Mo", 0.1325, 0.172, 0.0547], ["Se", 0.8008, 0.8395, 0.9926], ["Se", 0.8004, 0.8393, 0.1149], ["Mo", 0.2985, 0.5047, 0.0542], ["Se", 0.9663, 0.1724, 0.9928], ["Se", 0.9651, 0.172, 0.1154], ["Mo", 0.467, 0.8417, 0.0545], ["Se", 0.1325, 0.5053, 0.9929], ["Se", 0.1323, 0.5052, 0.1155], ["Mo", 0.4653, 0.3395, 0.0545], ["Se", 0.1334, 0.006, 0.9931], ["Se", 0.1323, 0.0051, 0.1158], ["Mo", 0.6335, 0.6726, 0.0539], ["Se", 0.2979, 0.3377, 0.9931], ["Se", 0.2988, 0.3389, 0.1159], ["Mo", 0.799, 0.0057, 0.0537], ["Se", 0.4652, 0.6746, 0.9939], ["Se", 0.4659, 0.6721, 0.1148], ["Mo", 0.6339, 0.1737, 0.0545], ["Se", 0.3, 0.8399, 0.993], ["Se", 0.2994, 0.8391, 0.1159], ["Mo", 0.8001, 0.5059, 0.0542], ["Se", 0.4657, 0.1721, 0.9939], ["Se", 0.4662, 0.1731, 0.1158], ["Mo", 0.9668, 0.8386, 0.0541], ["Se", 0.6328, 0.5045, 0.9931], ["Se", 0.6331, 0.5063, 0.1155], ["Mo", 0.9658, 0.3391, 0.0541], ["Se", 0.633, 0.0074, 0.9925], ["Se", 0.6345, 0.0082, 0.1154], ["Si", 0.1366, 0.8521, 0.5115], ["O", 0.2679, 0.163, 0.629], ["Mg", 0.4598, 0.3099, 0.4197], ["O", 0.9949, 0.1298, 0.557], ["Mg", 0.8623, 0.2085, 0.6697], ["O", 0.9834, 0.8079, 0.7036], ["Mg", 0.1182, 0.6643, 0.5857], ["O", 0.7352, 0.0329, 0.2768], ["O", 0.1045, 0.2504, 0.8337], ["Mg", 0.1372, 0.6368, 0.7292], ["O", 0.7506, 0.3296, 0.3055], ["Mg", 0.8504, 0.4301, 0.6276], ["O", 0.224, 0.5562, 0.7671], ["Mg", 0.0529, 0.9025, 0.3016], ["Mg", 0.4258, 0.9064, 0.5434], ["O", 0.8421, 0.1285, 0.4544], ["Mg", 0.312, 0.7289, 0.8073], ["O", 0.6057, 0.7111, 0.3183], ["O", 0.7874, 0.6517, 0.3773], ["O", 0.9315, 0.1055, 0.3656], ["O", 0.22, 0.3193, 0.4729], ["Mg", 0.6214, 0.1032, 0.3093], ["Mg", 0.6227, 0.4961, 0.6354], ["O", 0.4172, 0.3634, 0.8028], ["Mg", 0.0269, 0.2049, 0.4889], ["O", 0.691, 0.5801, 0.4729], ["Mg", 0.4654, 0.5156, 0.3273], ["O", 0.0367, 0.8604, 0.376], ["O", 0.6908, 0.083, 0.3753], ["Mg", 0.1059, 0.9073, 0.7608], ["O", 0.0689, 0.4135, 0.291], ["O", 0.0178, 0.376, 0.5027], ["O", 0.8536, 0.4556, 0.4775], ["O", 0.4998, 0.8632, 0.8166], ["Mg", 0.8219, 0.9459, 0.4593], ["O", 0.4403, 0.5703, 0.5306], ["O", 0.7257, 0.8289, 0.7077], ["O", 0.9673, 0.5808, 0.3865], ["O", 0.7002, 0.6077, 0.8643], ["Mg", 0.8416, 0.8724, 0.7675], ["O", 0.534, 0.2509, 0.8722], ["Mg", 0.816, 0.5861, 0.5264], ["Mg", 0.3024, 0.4754, 0.7271], ["O", 0.4497, 0.5088, 0.9026], ["Si", 0.893, 0.3893, 0.5238], ["O", 0.6454, 0.4463, 0.5679], ["Mg", 0.2419, 0.2099, 0.7912], ["O", 0.8469, 0.6078, 0.6468], ["Mg", 0.7449, 0.6598, 0.303], ["Mg", 0.0712, 0.0496, 0.3926], ["O", 0.5711, 0.641, 0.6415], ["O", 0.941, 0.3655, 0.8198], ["Mg", 0.5615, 0.7746, 0.5279], ["Mg", 0.4088, 0.5993, 0.5994], ["O", 0.479, 0.0807, 0.5699], ["O", 0.9437, 0.6915, 0.3035], ["O", 0.7675, 0.2514, 0.5453], ["O", 0.9451, 0.5236, 0.7431], ["O", 0.1857, 0.6386, 0.6581], ["Si", 0.9431, 0.6989, 0.3634], ["O", 0.2373, 0.6669, 0.3236], ["Mg", 0.5751, 0.2558, 0.5394], ["O", 0.8667, 0.8712, 0.289], ["O", 0.7004, 0.1032, 0.8531], ["Mg", 0.2919, 0.0185, 0.605], ["O", 0.6268, 0.3517, 0.3856], ["Mg", 0.5539, 0.4663, 0.7559], ["O", 0.6199, 0.8326, 0.2164], ["O", 0.2217, 0.5672, 0.4474], ["O", 0.1077, 0.8116, 0.6195], ["O", 0.723, 0.2668, 0.6608], ["O", 0.2804, 0.0873, 0.7498], ["O", 0.2764, 0.4658, 0.6542], ["Mg", 0.6005, 0.1776, 0.82], ["Mg", 0.3763, 0.8074, 0.6501], ["Si", 0.0335, 0.1551, 0.7244], ["Mg", 0.3355, 0.2201, 0.6935], ["O", 0.9755, 0.7692, 0.5219], ["Si", 0.6447, 0.9421, 0.8457], ["O", 0.5572, 0.0844, 0.753], ["O", 0.2266, 0.8122, 0.7631], ["O", 0.1939, 0.2736, 0.7286], ["O", 0.9068, 0.8601, 0.6135], ["Si", 0.8461, 0.1666, 0.3967], ["O", 0.1762, 0.8372, 0.4556], ["Mg", 0.2965, 0.7576, 0.4562], ["O", 0.2451, 0.4268, 0.348], ["Mg", 0.2338, 0.9334, 0.3977], ["Mg", 0.7643, 0.4989, 0.4251], ["O", 0.9873, 0.1111, 0.6673], ["O", 0.7496, 0.9576, 0.7998], ["Mg", 0.5964, 0.9345, 0.7503], ["Mg", 0.2912, 0.4542, 0.4189], ["Si", 0.6222, 0.3405, 0.3252], ["Mg", 0.5302, 0.4688, 0.514], ["O", 0.0219, 0.033, 0.4627], ["O", 0.4827, 0.8589, 0.4826], ["Mg", 0.134, 0.4406, 0.8235], ["Mg", 0.1119, 0.1675, 0.6124], ["O", 0.7382, 0.0494, 0.6266], ["Mg", 0.4975, 0.7463, 0.2734], ["O", 0.7145, 0.3451, 0.7821], ["O", 0.9331, 0.8056, 0.813], ["O", 0.0014, 0.3841, 0.6438], ["O", 0.6513, 0.8644, 0.8934], ["O", 0.3997, 0.984, 0.6612], ["O", 0.2503, 0.9159, 0.3212], ["Si", 0.1578, 0.4916, 0.6351], ["O", 0.4688, 0.4862, 0.4002], ["O", 0.7388, 0.608, 0.77], ["Mg", 0.0222, 0.4789, 0.4363], ["Mg", 0.567, 0.9254, 0.4186], ["Si", 0.2237, 0.5212, 0.3059], ["O", 0.9326, 0.328, 0.3874], ["Mg", 0.6078, 0.6855, 0.8965], ["Mg", 0.2487, 0.1575, 0.4835], ["Si", 0.332, 0.8331, 0.3306], ["Mg", 0.3142, 0.1213, 0.3272], ["O", 0.2425, 0.5999, 0.865], ["O", 0.5992, 0.4601, 0.3022], ["O", 0.2857, 0.1273, 0.4024], ["O", 0.1404, 0.1061, 0.3152], ["Mg", 0.9321, 0.4377, 0.3294], ["O", 0.1911, 0.0046, 0.5326], ["Mg", 0.8781, 0.1707, 0.8112], ["O", 0.0205, 0.0352, 0.7596], ["Mg", 0.5196, 0.4127, 0.8624], ["O", 0.9364, 0.5122, 0.5648], ["Si", 0.8189, 0.6507, 0.8236], ["O", 0.923, 0.1987, 0.74], ["O", 0.352, 0.561, 0.2709], ["Si", 0.8732, 0.4439, 0.7946], ["Mg", 0.7478, 0.9104, 0.3383], ["O", 0.4575, 0.7917, 0.5883], ["O", 0.8888, 0.5592, 0.8342], ["Mg", 0.8595, 0.6203, 0.7194], ["O", 0.1985, 0.5342, 0.5777], ["Mg", 0.5867, 0.0909, 0.6291], ["Mg", 0.6405, 0.6552, 0.4151], ["O", 0.4679, 0.8916, 0.2982], ["Si", 0.5707, 0.7097, 0.6948], ["Mg", 0.2316, 0.4803, 0.5121], ["O", 0.2287, 0.7929, 0.537], ["O", 0.4904, 0.7946, 0.6994], ["O", 0.5381, 0.3647, 0.6948], ["Mg", 0.8007, 0.0855, 0.5572], ["O", 0.4973, 0.5891, 0.7339], ["Mg", 0.9534, 0.9339, 0.5419], ["O", 0.4555, 0.2791, 0.4905], ["O", 0.6867, 0.8462, 0.4097], ["O", 0.4983, 0.1884, 0.3115], ["O", 0.3728, 0.8627, 0.3895], ["Mg", 0.0847, 0.2469, 0.3233], ["Si", 0.9669, 0.7798, 0.6436], ["Mg", 0.8135, 0.9378, 0.6474], ["Mg", 0.6275, 0.2615, 0.7188], ["O", 0.7576, 0.9023, 0.5269], ["Mg", 0.367, 0.9845, 0.7328], ["H", 0.6679, 0.9291, 0.2269], ["H", 0.8235, 0.1065, 0.2689], ["H", 0.8461, 0.9094, 0.261], ["H", 0.5904, 0.8218, 0.1825], ["H", 0.1073, 0.2299, 0.868], ["H", 0.215, 0.618, 0.8961], ["H", 0.3672, 0.5078, 0.8941], ["H", 0.5496, 0.2238, 0.9039]]}, "definitions": "The barrier for holes is the channel's valence edge less the insulator's, and that for electrons is the insulator's conduction edge less the channel's. By our own rule, the glass's valence edge passes over one filled level for every 20 anions, which in oxides usually puts it 0.2 to 0.7 eV under the highest, and with nitrogen can put it further. Its conduction edge passes over up to as many empty levels that are spread over fewer than ten atoms.", "run_times": ["r²SCAN and HSE06 on the channel in our DFT code, 2 runs (3 to 12 atoms): 10 to 58 s each on 16 vCPUs (AMD EPYC).", "melt, quench and vibrations of the glass with PET-MAD, 6 runs (132 atoms): 2,830 to 3,625 s each on 4 vCPUs (AMD EPYC).", "r²SCAN relaxation of the glass in our DFT code, 6 runs (132 atoms): 139 to 285 s each on 16 vCPUs (AMD EPYC, Intel Xeon).", "levels of the glass in our DFT code, once with HSE06 and twice with dielectric-dependent PBE0, 6 runs (132 atoms): 309 to 537 s each on 16 vCPUs (AMD EPYC, Intel Xeon).", "melt and quench of the film with PET-MAD, 16 runs (166 atoms): 2,121 to 3,254 s each on 4 vCPUs (AMD EPYC).", "relaxation of the sheet on the film with PET-MAD and D3, 16 runs (202 atoms): 334 to 892 s each on 4 vCPUs (AMD EPYC, Intel Xeon).", "r²SCAN+rVV10 relaxation of the stack in our DFT code, 16 runs (202 atoms): 70 to 158 s each on 16 vCPUs (AMD EPYC, Intel Xeon)."]}